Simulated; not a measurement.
{"formula": "Cr2Ti4O11", "space_group": "P-1", "property": "Bader charges", "method": {"name": "r²SCAN+U (U = 1 eV on Cr and 1.4 eV on Ti), with Bader's analysis of the density", "program": "our DFT code", "known_error": "In our tests on over 100 crystals, our DFT code's and VASP's mean charges of an element differed by 0.01 e in the median, and by about 0.3 e at most, in perchlorates, where our DFT code's match a calculation with all the electrons."}, "notes": ["Sites are numbered by element in the order of the structure's list, and are given only where an element's atoms differ by 0.05 e or more.", "A Bader charge is not an oxidation state: in a salt it's usually smaller, and in an alloy it also counts how the atoms share the space.", "Our own script averages the atoms' charges, and gives any maximum of the density on a bond between two like atoms of a non-metal or metalloid to those atoms.", "The remaining notes are on the crystal's structure and ground state.", "In our tests on oxides, the gap in r²SCAN with a U missed measured ones by 0.5 eV on average, and was about as often too wide as too narrow.", "r²SCAN+U can choose the wrong magnetic order, or give one to a crystal that really has none."], "structure": {"cell": {"a": 5.466, "b": 7.159, "c": 9.603, "alpha": 89.98, "beta": 99.09, "gamma": 108.68}, "sites": [["Cr", "2i", 0.1639, 0.1921, 0.4437], ["Cr", "2i", 0.1759, 0.6911, 0.4462], ["Ti", "2i", 0.2249, 0.6432, 0.0909], ["Ti", "2i", 0.227, 0.1405, 0.0919], ["Ti", "2i", 0.313, 0.0638, 0.7415], ["Ti", "2i", 0.3178, 0.5673, 0.7296], ["O", "2i", 0.0102, 0.4055, 0.3883], ["O", "2i", 0.0523, 0.0726, 0.2529], ["O", "2i", 0.0983, 0.8613, 0.0262], ["O", "2i", 0.1233, 0.5177, 0.895], ["O", "2i", 0.1835, 0.2964, 0.6465], ["O", "2i", 0.2176, 0.9582, 0.5371], ["O", "2i", 0.3382, 0.7597, 0.2795], ["O", "2i", 0.3624, 0.4192, 0.1522], ["O", "2i", 0.4091, 0.1993, 0.9222], ["O", "2i", 0.4379, 0.8563, 0.7999], ["O", "2i", 0.4756, 0.6665, 0.571]], "relaxed_in": "r²SCAN+U (U = 1 eV on Cr and 1.4 eV on Ti)", "starting_structure": "a calculated one from the Open Quantum Materials Database"}, "values": {"mean_charges_e": {"Cr": 1.88, "Ti": 2.41, "O": -1.22}, "charges_of_unlike_sites_e": {"O1": -1.23, "O2": -1.2, "O3": -1.22, "O4": -1.22, "O5": -1.27, "O6": -1.24, "O7": -1.21, "O8": -1.21, "O9": -1.22, "O10": -1.2, "O11": -1.17}, "mean_basin_volumes_Å3": {"Cr": 7.7, "Ti": 6.8, "O": 12.1}}, "ground_state": {"method": "r²SCAN+U", "program": "our DFT code", "energy_above_hull_meV_per_atom": 30, "magnetic_order": "antiferromagnetic"}, "run_times": {"this_property": ["Our DFT code, r²SCAN+U single point with Bader charges (68 atoms, 72 k-points, spin-polarised): 5.2 min on 16 vCPUs (AMD EPYC)."]}}